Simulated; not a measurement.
{"material": "amorphous SiO₂/largely crystalline HfO₂ with an oxide layer of 50% Sr and 50% Ti", "family": "dipole layers between amorphous silica and largely crystalline hafnia", "design": {"dopant": "Sr", "codopant": "Ti", "share": 50}, "added_cations_1e14_per_cm2": {"Sr": 3.63, "Ti": 3.63}, "method": "Learned potentials made this structure. NEP89 quenched the two films, and PET-MAD relaxed them, and then, with every mass set to 25 u, melted the middle of the stack at 5000 K, held it at 3200 K for 4.5 ps, cooled it to 1400 K in 9 ps and then to 100 K, and relaxed it. r²SCAN at 500 eV (PAW, Γ point, dipole correction) then relaxed it for up to 12 steps, towards 0.12 eV/Å. Atoms tagged 0 stayed where the potentials put them, and those tagged 2 moved as one body. The undoped stacks' and crystalline oxides' values were calculated beforehand in the DFT code, with the same PAW files. A threshold shift is the vacuum step of a blank, which is the same stack with a layer of HfO₂, less this stack's.", "check_against_measurements": "This method missed its check: for six elements, differences between mean shifts were 0.32 V off, where 0.25 was allowed and predicting no change gives 0.44. That supports a large change's direction, and not its size. The other quantities are unchecked. Measured with Sr alone, in other stacks: the most negative of five caps of unknown dose (Kirsch et al., Applied Physics Letters, 2008), whose shifts were 0.25 to 0.6 V in size (Sivasubramani et al., VLSI Symposium 2007). Measured with Ti alone, in other stacks: about +0.25 V for 1 nm of its oxide (Maeng et al., Applied Physics Letters 96, 082905, 2010).", "limits": "There is no silicon channel, gate metal or fixed charge, and the layer was put at the interface by hand. The potentials have no explicit long-range electrostatics. PET-MAD's energies favour large dipoles more than r²SCAN's do, so it probably exaggerates differences between layers. The slab's free faces can set its gap. The melt's height is fixed by an assumed volume for each oxide, which the added thickness mostly repeats.", "note": "This is one small glass. Its step scatters from glass to glass by 0.6 to 1.2 V, depending on the layer, so only the mean of many is a prediction. A state's shares are as the DFT code divides it among the atoms, and another division would give other shares.", "zero_of_the_shifts": "The blank only adds HfO₂ to HfO₂, which should shift nothing, yet its vacuum step lies 0.26 ± 0.05 V from that of the stack with no layer, for an unknown cause. So the zero of these shifts is unsure by about that much, and those from the blank were mostly more negative than the measured ones.", "threshold_shift_of_all_cells_V": {"mean": -0.597, "standard_error": 0.075, "cells": 128, "mean_from_the_stack_with_no_layer": -0.332}, "r2SCAN": {"vacuum_step_hafnia_less_silica_eV": -2.203, "slab_gap_eV": 2.975, "highest_filled_state_shares": {"Si": 0.04, "O": 0.94, "Hf": 0.0, "Sr": 0.02, "Ti": 0.0}, "lowest_empty_state_shares": {"Si": 0.0, "O": 0.19, "Hf": 0.02, "Sr": 0.0, "Ti": 0.78}, "threshold_shift_V": -0.199, "largest_force_left_eV_per_angstrom": 0.079, "dopants": {"Sr": {"effective_coordination_number": 4.74, "oxygen_bond_angstrom": 2.494, "share_of_its_oxygens_on_Si": 0.71, "share_of_its_oxygens_on_Hf": 0.29}, "Ti": {"effective_coordination_number": 4.05, "oxygen_bond_angstrom": 1.847, "share_of_its_oxygens_on_Si": 0.47, "share_of_its_oxygens_on_Hf": 0.47}}, "Si_O_Si_bridges": 41, "oxygens_on_one_Si": 15, "O_O_bonds": 0}, "structure_from_the_learned_potentials": {"cell_angstrom": [10.5, 10.5, 29.0], "elements": "Si O O O O O Si Si Si O O Si O O O O Si O Si O O Si Si O O O Si O O Si O O Si Si O Si O Si O O Si Si Si O O O O O Si O O O O O O O O O Si O O O Si O Si O Si O O O Si O Hf Hf Hf O O O O O O O O O O O O Hf Hf Hf O O Hf Hf Hf O Hf Hf O Hf Hf O O O O O Hf O O O Hf Hf O Hf O O O Hf O Hf O O O O O O O O Hf O O O O O O Hf Hf Hf O Hf O O O O Sr O O O Sr O O Ti Ti O O O Ti Ti O Sr Sr O O O", "tags": "11100010111010010101100000010100011110001100100101010010101101101001010122221122211221111112112221212121112211112111221221111222221221212221112211111111111111111111", "positions_angstrom": [[9.346, 4.838, 11.402], [8.935, 5.169, 9.883], [4.518, 10.148, 9.864], [1.648, 9.165, 5.648], [3.771, 7.743, 5.27], [7.476, 1.032, 5.911], [4.156, 2.425, 16.255], [8.667, 5.42, 8.324], [6.791, 3.681, 12.671], [0.761, 0.558, 12.798], [6.295, 3.806, 11.033], [5.131, 8.196, 6.057], [0.911, 7.153, 13.674], [7.151, 5.95, 8.204], [3.136, 3.356, 7.214], [4.75, 8.86, 12.157], [9.757, 3.975, 6.302], [4.26, 2.273, 11.26], [4.71, 3.02, 7.186], [4.136, 3.941, 15.803], [1.921, 4.409, 9.345], [0.182, 9.459, 6.264], [2.316, 7.725, 5.967], [6.136, 0.165, 7.933], [9.752, 8.157, 5.927], [8.655, 4.036, 7.491], [6.038, 0.501, 6.374], [2.357, 9.63, 11.174], [9.465, 2.635, 5.497], [1.63, 4.87, 10.869], [4.958, 1.707, 6.248], [1.26, 6.576, 5.547], [10.224, 6.617, 6.112], [3.854, 9.045, 10.844], [5.002, 3.945, 13.164], [5.569, 2.562, 10.271], [8.44, 3.832, 12.224], [5.891, 5.716, 7.216], [1.317, 1.88, 8.515], [0.708, 3.971, 7.019], [6.124, 10.314, 9.521], [3.711, 3.254, 12.445], [0.189, 0.71, 8.674], [9.818, 6.382, 7.683], [7.535, 9.864, 13.867], [0.458, 9.828, 7.84], [9.933, 0.17, 5.548], [6.495, 1.24, 10.308], [9.016, 1.282, 6.265], [0.296, 4.114, 11.394], [6.062, 6.858, 6.042], [0.111, 0.359, 10.25], [9.345, 1.273, 7.885], [4.539, 5.926, 8.107], [3.676, 7.659, 9.954], [2.402, 7.455, 7.577], [1.316, 6.458, 11.084], [9.585, 5.311, 5.374], [0.858, 10.09, 11.494], [2.966, 2.29, 13.506], [4.741, 8.423, 7.628], [4.06, 5.032, 18.75], [0.328, 7.194, 12.166], [5.104, 2.772, 8.73], [7.704, 9.114, 15.303], [5.697, 9.625, 5.551], [1.774, 3.389, 8.084], [2.83, 4.45, 11.841], [5.662, 4.224, 6.616], [5.331, 1.444, 15.74], [3.788, 7.325, 8.384], [7.021, 9.156, 10.106], [4.348, 4.534, 23.29], [7.848, 9.787, 23.308], [6.098, 1.87, 22.193], [7.848, 0.755, 21.916], [2.519, 10.002, 19.794], [6.302, 9.791, 19.183], [6.1, 8.492, 23.677], [4.349, 3.281, 21.705], [7.852, 8.536, 21.723], [7.829, 7.14, 18.264], [2.713, 7.411, 20.015], [6.096, 5.682, 23.723], [6.095, 0.436, 23.729], [0.245, 1.015, 15.476], [6.117, 2.067, 20.102], [2.529, 6.254, 18.212], [4.337, 8.806, 19.528], [5.982, 6.134, 18.316], [5.984, 7.389, 20.063], [4.348, 0.754, 21.908], [9.681, 6.024, 18.411], [0.586, 3.201, 19.596], [4.347, 9.788, 23.305], [0.848, 0.755, 21.909], [0.848, 4.536, 23.295], [7.889, 3.001, 19.387], [4.35, 8.534, 21.721], [6.078, 0.485, 17.462], [7.846, 4.534, 23.293], [8.541, 4.71, 17.308], [2.598, 0.438, 23.726], [10.479, 8.72, 11.756], [4.361, 7.462, 17.963], [6.401, 4.456, 19.332], [2.6, 7.124, 22.202], [9.594, 3.242, 23.668], [9.52, 1.99, 20.139], [1.22, 9.906, 17.545], [4.601, 3.348, 19.643], [0.781, 8.843, 19.576], [9.601, 8.494, 23.679], [7.911, 8.637, 19.616], [7.029, 4.867, 13.942], [4.439, 2.23, 17.927], [7.848, 6.01, 21.91], [9.597, 1.873, 22.197], [2.26, 6.338, 16.214], [9.599, 7.125, 22.203], [2.6, 5.683, 23.723], [0.631, 1.791, 18.129], [9.52, 9.762, 19.055], [1.129, 4.817, 18.496], [2.627, 2.358, 19.887], [2.599, 3.243, 23.661], [0.843, 3.282, 21.711], [9.599, 0.438, 23.73], [2.598, 1.871, 22.191], [7.847, 3.282, 21.708], [9.425, 4.445, 19.684], [9.598, 5.683, 23.723], [0.85, 6.007, 21.909], [2.91, 10.153, 14.428], [0.848, 8.533, 21.721], [8.288, 5.62, 15.543], [0.848, 9.789, 23.304], [6.099, 7.125, 22.201], [6.097, 3.24, 23.662], [2.551, 0.901, 18.255], [9.61, 7.363, 20.126], [7.844, 7.535, 14.958], [4.349, 6.007, 21.904], [2.598, 8.495, 23.675], [5.226, 0.5, 13.34], [0.82, 7.377, 18.304], [6.236, 5.68, 16.362], [6.344, 9.417, 16.21], [9.018, 1.381, 13.611], [7.64, 1.688, 17.867], [4.155, 10.144, 17.869], [5.24, 5.111, 14.793], [10.218, 0.317, 17.082], [4.576, 6.56, 14.277], [6.861, 2.185, 13.227], [9.402, 6.349, 12.096], [0.692, 6.148, 15.202], [1.886, 1.0, 14.389], [8.881, 9.807, 16.237], [7.06, 7.993, 12.113], [3.895, 8.338, 15.666], [9.921, 6.716, 16.362], [2.701, 1.689, 16.229], [10.053, 4.841, 14.716]]}, "structure_after_r2SCAN": {"cell_angstrom": [10.5, 10.5, 29.0], "elements": "Si O O O O O Si Si Si O O Si O O O O Si O Si O O Si Si O O O Si O O Si O O Si Si O Si O Si O O Si Si Si O O O O O Si O O O O O O O O O Si O O O Si O Si O Si O O O Si O Hf Hf Hf O O O O O O O O O O O O Hf Hf Hf O O Hf Hf Hf O Hf Hf O Hf Hf O O O O O Hf O O O Hf Hf O Hf O O O Hf O Hf O O O O O O O O Hf O O O O O O Hf Hf Hf O Hf O O O O Sr O O O Sr O O Ti Ti O O O Ti Ti O Sr Sr O O O", "tags": "11100010111010010101100000010100011110001100100101010010101101101001010122221122211221111112112221212121112211112111221221111222221221212221112211111111111111111111", "positions_angstrom": [[9.279, 4.762, 11.386], [8.92, 5.112, 9.866], [4.455, 10.097, 9.854], [1.648, 9.165, 5.648], [3.771, 7.743, 5.27], [7.476, 1.032, 5.911], [3.831, 2.406, 16.055], [8.667, 5.42, 8.324], [6.693, 3.602, 12.606], [0.654, 0.427, 12.697], [6.179, 3.76, 11.009], [5.131, 8.196, 6.057], [0.747, 7.182, 13.578], [7.151, 5.95, 8.204], [3.136, 3.356, 7.214], [4.624, 8.801, 12.17], [9.757, 3.975, 6.302], [4.118, 2.207, 11.164], [4.71, 3.02, 7.186], [3.805, 3.934, 15.653], [1.886, 4.406, 9.338], [0.182, 9.459, 6.264], [2.316, 7.725, 5.967], [6.136, 0.165, 7.933], [9.752, 8.157, 5.927], [8.655, 4.036, 7.491], [6.038, 0.501, 6.374], [2.261, 9.535, 11.082], [9.465, 2.635, 5.497], [1.557, 4.852, 10.846], [4.958, 1.707, 6.248], [1.26, 6.576, 5.547], [10.224, 6.617, 6.112], [3.782, 8.988, 10.826], [4.852, 3.716, 13.13], [5.48, 2.501, 10.258], [8.352, 3.731, 12.149], [5.891, 5.716, 7.216], [1.317, 1.88, 8.515], [0.708, 3.971, 7.019], [6.061, 10.268, 9.505], [3.543, 3.16, 12.356], [0.189, 0.71, 8.674], [9.818, 6.382, 7.683], [7.443, 9.791, 13.625], [0.458, 9.828, 7.84], [9.933, 0.17, 5.548], [6.406, 1.178, 10.345], [9.016, 1.282, 6.265], [0.245, 4.071, 11.404], [6.062, 6.858, 6.042], [0.028, 0.36, 10.229], [9.345, 1.273, 7.885], [4.539, 5.926, 8.107], [3.663, 7.596, 9.958], [2.402, 7.455, 7.577], [1.21, 6.431, 11.027], [9.585, 5.311, 5.374], [0.768, 9.99, 11.393], [2.701, 2.236, 13.364], [4.741, 8.423, 7.628], [3.766, 4.976, 18.543], [0.186, 7.159, 12.065], [5.104, 2.772, 8.73], [7.463, 9.054, 15.069], [5.697, 9.625, 5.551], [1.774, 3.389, 8.084], [2.77, 4.451, 11.806], [5.662, 4.224, 6.616], [5.015, 1.46, 15.516], [3.788, 7.325, 8.384], [6.937, 9.093, 10.076], [4.039, 4.472, 23.015], [7.539, 9.724, 23.034], [5.789, 1.807, 21.919], [7.539, 0.692, 21.641], [2.234, 9.93, 19.564], [6.013, 9.691, 18.868], [5.791, 8.43, 23.403], [4.04, 3.219, 21.43], [7.543, 8.474, 21.448], [7.532, 7.044, 18.009], [2.415, 7.344, 19.754], [5.787, 5.619, 23.448], [5.786, 0.373, 23.455], [-0.051, 0.876, 15.251], [5.83, 1.999, 19.828], [2.238, 6.17, 17.97], [4.038, 8.74, 19.249], [5.663, 6.072, 18.083], [5.675, 7.32, 19.798], [4.039, 0.691, 21.633], [9.404, 5.934, 18.196], [0.287, 3.122, 19.334], [4.039, 9.726, 23.03], [0.539, 0.693, 21.634], [0.539, 4.473, 23.021], [7.596, 2.956, 19.084], [4.042, 8.471, 21.447], [5.772, 0.424, 17.18], [7.538, 4.471, 23.019], [8.256, 4.584, 17.105], [2.289, 0.376, 23.451], [10.333, 8.658, 11.595], [4.057, 7.398, 17.684], [6.097, 4.385, 19.066], [2.291, 7.062, 21.928], [9.286, 3.18, 23.394], [9.203, 1.928, 19.86], [0.92, 9.823, 17.335], [4.316, 3.282, 19.391], [0.495, 8.77, 19.309], [9.292, 8.432, 23.404], [7.625, 8.564, 19.339], [6.827, 4.861, 13.744], [4.131, 2.163, 17.703], [7.54, 5.947, 21.635], [9.288, 1.81, 21.923], [2.013, 6.235, 15.986], [9.291, 7.063, 21.929], [2.291, 5.62, 23.448], [0.33, 1.714, 17.883], [9.228, 9.691, 18.856], [0.832, 4.735, 18.244], [2.32, 2.284, 19.639], [2.29, 3.18, 23.386], [0.535, 3.22, 21.437], [9.29, 0.375, 23.455], [2.289, 1.809, 21.917], [7.539, 3.22, 21.434], [9.144, 4.384, 19.473], [9.289, 5.62, 23.449], [0.541, 5.944, 21.634], [2.761, 10.122, 14.298], [0.54, 8.47, 21.447], [8.028, 5.559, 15.362], [0.539, 9.727, 23.03], [5.79, 7.062, 21.927], [5.788, 3.178, 23.388], [2.245, 0.821, 18.032], [9.307, 7.286, 19.86], [7.554, 7.468, 14.738], [4.041, 5.945, 21.63], [2.289, 8.432, 23.401], [5.13, 0.451, 13.243], [0.533, 7.29, 18.055], [5.968, 5.63, 16.136], [6.028, 9.427, 15.832], [8.897, 1.245, 13.186], [7.33, 1.618, 17.59], [3.856, 10.086, 17.613], [4.978, 5.004, 14.606], [9.915, 0.244, 16.851], [4.278, 6.381, 13.976], [6.781, 2.13, 13.201], [9.284, 6.284, 12.055], [0.431, 6.083, 15.024], [1.68, 0.92, 14.258], [8.57, 9.656, 16.121], [6.917, 7.848, 12.03], [3.653, 8.192, 15.315], [9.628, 6.649, 16.151], [2.379, 1.668, 16.038], [9.805, 4.784, 14.518]]}, "run_times": ["melt and quench of 2 cells with the learned potential PET-MAD, 64 runs (164 atoms): 2,207 to 5,026 s each on 4 vCPUs (AMD EPYC, Intel Xeon).", "r²SCAN relaxation, 128 runs (164 atoms): 118 to 1,129 s each on 16 vCPUs (AMD EPYC, Intel Xeon).", "HSE06 single point, 4 runs (164 atoms): 443 to 894 s each on 16 vCPUs (AMD EPYC, Intel Xeon)."]}